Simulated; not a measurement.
{"title": "Diffusion of Ge through HfC, by C vacancies", "series": ["Ge in conducting carbides, on a non-metal's site", "Guests in HfC, on the C site"], "method": "Plane-wave PAW DFT in our DFT code, in a neutral periodic cell of the ideal crystal, of fixed size, at 0 K, with no zero-point energy or spin–orbit coupling. The learned potential PET-OMat-S 1.0 proposed starting structures, and gives none of the values. r²SCAN relaxed them with quicker settings: a 2×2×2 k-mesh, a smearing of 0.2 eV, coarser grids, larger cores for a host's late metals, and plane waves that fade out around 390 eV. r²SCAN's energies are single points at those structures, on a 5×5×5 mesh (interpolated from a coarser one) with that cutoff at 390 eV and a search for lower electronic and magnetic states, and are extrapolated from a smearing of 0.1 eV to none. PBEsol, RPBE and optB86b-vdW gave single points on the coarse mesh, with spin only where r²SCAN has moments and with those structures stretched to each one's own lattice, and take r²SCAN's correction for the mesh.", "search": "The potential found 8 forms and tried 62 paths between them. r²SCAN then made 12 relaxations, screened the saddles that could matter by single points, and made 5 climbing-image elastic bands, from bent starts. No saddle's vibrations were calculated. The search allows one vacancy, within 6.0 Å of the guest, and at most one host atom on a wrong site, so it leaves out clusters of vacancies. This is diffusion through the perfect lattice, while in a real film grain boundaries are often much faster.", "definitions": "The migration barrier is the highest saddle of the lowest path found on which the guest can travel without end, over the defect's lowest form. The pair has to travel as a whole, so the vacancy must also get round the guest, or leave it and come back. A binding energy is positive where the two attract. The activation energies are the highest saddle over the lone guest on its site, with and without the cost of making the vacancy, and hold at low temperature while few guests are paired. But where a vacancy costs less than the binding energy, most guests on these sites are paired in equilibrium, so the one with equilibrium vacancies counts from the pair, and equals the migration barrier. Clusters aren't allowed for. A guest that prefers another sort of site has to pay that difference too. A removed host atom goes to a reservoir at either of two limits. Each is where the host meets that pure element (hexagonal close-packed Hf; diamond) or, if that comes first, where the other element's vacancies cost nothing. Each method has its own limits, which are named as in r²SCAN. These are outer bounds, which ignore antisites, the host's other compounds and any that the guest would form. A relaxation volume is by how much the defect would swell a free crystal, and directions are on the conventional cell's three axes.", "known_errors": "Against measurements, the main method's activation energies with equilibrium vacancies, taken at a pure element's chemical potential or midway between the two and not at these records' narrower limits, were 51% off on average (2.25 eV, and at worst 101% too high, for Mo in MoSi₂) for 10 cases in TiC, ZrC, NbC, NiAl, MoSi₂, TiSi₂, CoSi₂ and TiN, and 9 were too high. That misses our mark for the values. The other functionals erred alike. The cell's size and the search's limits explain a part. The rest, which wasn't tested, is probably that real samples are off stoichiometry, and diffuse by clusters of defects or along boundaries. So diffusion in a real film may be many decades faster. The barrier wasn't checked apart from the other terms. In tests, a final mesh 1.6 times as dense moved 9 barriers by 0.01 eV on average (0.4% of their size, and 0.03 eV at most), and 21 vacancies' formation energies by 0.03 eV on average (1.4% of their size, and 0.13 eV at most). Cells of twice the size moved 14 barriers by 0.09 eV on average (3.0% of their size, and 0.39 eV at most), and 12 vacancies' formation energies by 0.07 eV on average (2.3% of their size, and 0.29 eV at most). VASP in our DFT code's place moved 7 barriers by 0.01 eV on average (0.3% of their size, and 0.02 eV at most), and 4 vacancies' formation energies by 0.01 eV on average (0.3% of their size, and 0.02 eV at most). The search can miss a lower path or form. Of 53 routes that a test searched again, twice as hard and with other potentials, 4 ended with a saddle or a resting form over 0.1 eV lower, and 2 with one that much higher, by up to 23% of the barrier. Binding energies are less sure in proportion. The denser mesh moved 7 of them by 0.03 eV on average (9% of their size, and 0.06 eV at most), and the larger cells moved 10 by 0.04 eV (10%, and 0.14 eV at most).", "host": {"name": "HfC", "structure": "rock salt", "space_group": "Fm-3m (225)", "r²SCAN lattice constants, Å": [4.641, 4.641, 4.641], "r²SCAN bulk modulus, GPa": 245, "supercell": "128 sites, at least 13.13 Å from their images", "formation energy, eV per atom": {"r²SCAN": -1.14, "PBEsol": -1.0, "RPBE": -0.97, "optB86b-vdW": -1.05}, "r²SCAN mean Bader charges, e": {"Hf": 2.07, "C": -2.07}, "r²SCAN chemical potentials, in eV from the pure elements'": {"Hf-rich (where C vacancies cost nothing)": {"Hf": -0.84, "C": -1.44}, "C-rich": {"Hf": -2.28, "C": 0.0}}}, "values": {"migration barrier, eV": {"r²SCAN": 3.6, "PBEsol": 3.46, "RPBE": 3.24, "optB86b-vdW": 3.54}, "vacancy's formation energy, eV": {"against pure C": {"r²SCAN": 1.44, "PBEsol": 1.22, "RPBE": 1.12, "optB86b-vdW": 1.42}, "Hf-rich (where C vacancies cost nothing)": {"r²SCAN": 0.0, "PBEsol": 0.0, "RPBE": 0.0, "optB86b-vdW": 0.0}, "C-rich": {"r²SCAN": 1.44, "PBEsol": 1.22, "RPBE": 1.12, "optB86b-vdW": 1.42}}, "activation energy with equilibrium vacancies, eV": {"Hf-rich (where C vacancies cost nothing)": {"r²SCAN": 3.6, "PBEsol": 3.46, "RPBE": 3.24, "optB86b-vdW": 3.54}, "C-rich": {"r²SCAN": 4.91, "PBEsol": 4.55, "RPBE": 4.24, "optB86b-vdW": 4.83}}, "binding energy of the lowest pair, eV": {"r²SCAN": 0.13, "PBEsol": 0.13, "RPBE": 0.12, "optB86b-vdW": 0.13}, "activation energy at a fixed concentration of vacancies, eV": {"r²SCAN": 3.47, "PBEsol": 3.33, "RPBE": 3.12, "optB86b-vdW": 3.41}, "r²SCAN binding energy of a pair 5.68 Å apart, eV": 0.04, "the path's highest hop that moves the guest": {"in which": "the guest moves 3.17 Å", "its top over the lowest pair, eV": {"r²SCAN": 3.52, "PBEsol": 3.42, "RPBE": 3.24, "optB86b-vdW": 3.52}}, "directions": "That barrier is for travel in all three dimensions.", "agreement": "r²SCAN, PBEsol, RPBE and optB86b-vdW put the migration barrier from 3.24 to 3.60 eV, a spread of 10% of r²SCAN's value."}, "rates": {"about": "Each is log₁₀ of a rate in s⁻¹, as ν exp(−E/kT) with that functional's energy. ν is 12 THz, the frequency in a sine-shaped well of the limiting hop's r²SCAN height, length and mass. That leaves out the entropy and the number of equivalent hops, which can add two or more decades, and an error of 0.1 eV is 0.75 decades at 400 °C.", "one pair's passages over the highest saddle": {"100 °C": {"r²SCAN": -35.6, "PBEsol": -33.7, "RPBE": -30.7, "optB86b-vdW": -34.8}, "400 °C": {"r²SCAN": -13.9, "PBEsol": -12.8, "RPBE": -11.2, "optB86b-vdW": -13.5}, "800 °C": {"r²SCAN": -3.9, "PBEsol": -3.2, "RPBE": -2.2, "optB86b-vdW": -3.6}}}, "the lowest form, in r²SCAN": {"form": "The guest is on a site of C, 0.05 Å from its centre. Empty site: C (3.2 Å from the guest).", "guest's nearest atoms' distances, Å": {"Hf": [2.47, 2.47, 2.48, 2.48, 2.51, 2.51]}, "guest's moment, μB": 0.0, "relaxation volume, Å³": 13.8, "atoms around the guest (x y z from it, Å)": "Hf 0.00 2.47 -0.16; Hf 0.00 -0.16 2.47; Hf 2.48 -0.03 -0.03; Hf -2.48 -0.04 -0.04; Hf 0.00 -0.04 -2.51; Hf 0.00 -2.51 -0.04; C -2.33 2.30 -0.03; C 2.33 2.30 -0.03; C 2.33 -0.03 2.30; C -2.33 -0.03 2.30; C 0.00 2.31 -2.36; C 0.00 -2.36 2.31; C -2.34 -0.04 -2.37; C -2.34 -2.38 -0.04; C 2.34 -2.38 -0.04; C 2.34 -0.04 -2.38; C 0.00 -2.37 -2.37"}, "the highest saddle, in r²SCAN": {"on a hop in which": "an atom of C moves 3.29 Å", "that atom's nearest atoms' distances, Å": {"Ge": [1.94], "Hf": [2.08, 2.15, 2.4, 2.4]}, "guest's nearest atoms' distances, Å": {"C": [1.94], "Hf": [2.5, 2.5, 2.51]}, "guest's Bader charge, e": -0.81, "guest's Bader volume, Å³": 16.7, "guest's moment, μB": 0.0, "relaxation volume, Å³": 21.1, "atoms around the guest (x y z from it, Å)": "C 0.99 0.99 1.34; Hf 2.49 0.01 -0.25; Hf 0.01 2.49 -0.25; Hf -0.24 -0.24 2.49; Hf -2.52 -0.03 -0.09; Hf -0.03 -2.52 -0.09; Hf -0.02 -0.02 -2.57; C -2.33 2.31 -0.08; C 2.31 -2.33 -0.08; C -2.41 -0.03 2.24; C -0.03 -2.41 2.24; C -2.36 -2.36 -0.10; C -0.02 2.32 -2.43; C 2.32 -0.02 -2.43; C -2.35 -0.02 -2.43; C -0.02 -2.35 -2.43; C 2.40 2.40 -0.22"}, "path": {"about": "Energies here are r²SCAN's with the quicker settings, over form A, which is the lowest with the final ones. These hops can be repeated without end, and each round advances the guest by 1.64 Å along [1 1 0] on average.", "forms": {"A": {"energy, eV": 0.0, "form": "The guest is on a site of C, 0.05 Å from its centre. Empty site: C (3.2 Å from the guest)."}}, "hops": [{"from": "A", "to": "A", "in which": "the guest moves 3.17 Å", "top, eV": 3.58}, {"from": "A", "to": "A", "in which": "an atom of C moves 3.29 Å", "top, eV": 3.57}]}, "run_times": ["r²SCAN relaxation of the perfect supercell, in our DFT code (128 atoms): 133 s on 16 vCPUs (AMD EPYC).", "r²SCAN single points at the full cutoff, on the fine mesh with a search for lower electronic states, and on the coarse mesh, in our DFT code, 2 runs (127 to 128 atoms): 614 to 695 s each on 32 vCPUs (AMD EPYC).", "single points in PBEsol, RPBE, optB86b-vdW, in our DFT code, 2 runs (127 to 128 atoms): 283 to 339 s each on 8 vCPUs (AMD EPYC).", "relaxations of a reference crystal or molecule in each functional, in our DFT code, 8 runs (2 to 8 atoms): 4 to 20 s each on 8 vCPUs (AMD EPYC).", "a search for forms and paths with the learned potential PET-OMat-S 1.0, which only proposes structures (127 atoms): 1,330 s on 8 vCPUs (AMD EPYC).", "a stretch of the search for the lowest path, which is many r²SCAN relaxations and elastic bands, in our DFT code (127 atoms): 194 s on one H100.", "r²SCAN single points at the full cutoff, on the fine mesh with a search for lower electronic states, and on the coarse mesh, in our DFT code, 5 runs (127 to 128 atoms): 36 to 93 s each on one H100.", "single points in PBEsol, RPBE, optB86b-vdW, in our DFT code, 2 runs (127 to 128 atoms): 20 to 47 s each on one H100.", "a search for single sites' forms with the learned potential PET-OMat-S 1.0, which only proposes structures, 2 runs (127 to 128 atoms): 65 to 535 s each on 4 vCPUs (AMD EPYC).", "r²SCAN relaxations of one site, in our DFT code, 2 runs (127 to 128 atoms): 105 to 174 s each on 8 vCPUs (AMD EPYC, AMD EPYC 9755)."]}